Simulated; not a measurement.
{"formula": "YGa3", "space_group": "P6_3/mmc", "property": "electric field gradients and quadrupole couplings", "method": {"name": "r²SCAN", "program": "dft", "known_error": "In our tests on 74 crystals, 83 quadrupole couplings of various elements lay typically 10% from the measured ones, and within 25% four times in five, though small ones can be far off."}, "notes": ["The gradients are for atoms at rest. Vzz is the tensor's principal value of largest size. A coupling is the size of eQVzz/h, for the isotope's tabulated quadrupole moment Q (Stone, IAEA, INDC(NDS)-0833, 2021)."], "caution": "Some of these results are doubtful; see the notes after them.", "values": {"sites": {"Y": {"Vzz_1e21_V_per_m2": null}, "Ga": {"Vzz_1e21_V_per_m2": -0.76, "asymmetry": 0.75, "Vzz_axis": "at right angles to c", "isotope": "69Ga", "quadrupole_coupling_size_MHz": 3.15, "highest_NQR_line_MHz": 1.72}}}, "structure": {"cell": {"a": 6.282, "c": 4.488}, "sites": [["Y", "2c", "1/3", "2/3", 0.25], ["Ga", "6h", 0.8553, 0.7106, 0.25]], "relaxed_in": "r²SCAN", "starting_structure": "a calculated one from the Materials Project"}, "ground_state": {"method": "r²SCAN", "program": "dft", "energy_above_hull_meV_per_atom": 8, "magnetic_order": "none"}, "notes_on_the_results": {"notes": ["In 10²¹ V/m², Vzz comes out as −0.28 (asymmetry 0.00) at Y. That isn't given as a value, since it changes much with the k-points.", "At Ga, a coarser mesh of k-points changes the gradient by 13%.", "By Löwdin's projections, Ga's p orbital along the axis of Vzz holds 0.72 electrons, and the two across it 0.70 each on average. These counts move charge from anions to cations, so they compare only between sites with like neighbours, and to about 0.03 electron. In our tests an imbalance of under 0.2 electron followed the gradient poorly."]}, "run_times": {"this_property": ["r²SCAN single point with electric field gradients (8 atoms, 3,042 k-points): 8 s on 16 vCPUs (AMD EPYC).", "r²SCAN single point with electric field gradients (8 atoms, 1,400 k-points): 22 s on 4 vCPUs (Intel Xeon).", "r²SCAN single point (8 atoms, 704 k-points): 20 s on 4 vCPUs (Intel Xeon).", "Together these used 4.9 vCPU-minutes."]}}